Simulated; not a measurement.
{"material": "amorphous SiO₂/largely crystalline HfO₂ with an oxide layer of 75% Ba and 25% Ca", "family": "dipole layers between amorphous silica and largely crystalline hafnia", "design": {"dopant": "Ca", "codopant": "Ba", "share": 75}, "added_cations_1e14_per_cm2": {"Ba": 5.44, "Ca": 1.81}, "method": "Learned potentials made this structure. NEP89 quenched the two films, and PET-MAD relaxed them, and then, with every mass set to 25 u, melted the middle of the stack at 5000 K, held it at 3200 K for 4.5 ps, cooled it to 1400 K in 9 ps and then to 100 K, and relaxed it. r²SCAN at 500 eV (PAW, Γ point, dipole correction) then relaxed it for up to 12 steps, towards 0.12 eV/Å. Atoms tagged 0 stayed where the potentials put them, and those tagged 2 moved as one body. The undoped stacks' and crystalline oxides' values were calculated beforehand in the DFT code, with the same PAW files. A threshold shift is the vacuum step of a blank, which is the same stack with a layer of HfO₂, less this stack's.", "check_against_measurements": "This method missed its check: for six elements, differences between mean shifts were 0.32 V off, where 0.25 was allowed and predicting no change gives 0.44. That supports a large change's direction, and not its size. The other quantities are unchecked. No measured shift was compared for Ba. No measured shift was compared for Ca.", "limits": "There is no silicon channel, gate metal or fixed charge, and the layer was put at the interface by hand. The potentials have no explicit long-range electrostatics. PET-MAD's energies favour large dipoles more than r²SCAN's do, so it probably exaggerates differences between layers. The slab's free faces can set its gap. The melt's height is fixed by an assumed volume for each oxide, which the added thickness mostly repeats.", "note": "This is one small glass. Its step scatters from glass to glass by 0.6 to 1.2 V, depending on the layer, so only the mean of many is a prediction. A state's shares are as the DFT code divides it among the atoms, and another division would give other shares.", "zero_of_the_shifts": "The blank only adds HfO₂ to HfO₂, which should shift nothing, yet its vacuum step lies 0.26 ± 0.05 V from that of the stack with no layer, for an unknown cause. So the zero of these shifts is unsure by about that much, and those from the blank were mostly more negative than the measured ones.", "threshold_shift_of_all_cells_V": {"mean": -1.33, "standard_error": 0.085, "cells": 128, "mean_from_the_stack_with_no_layer": -1.065}, "r2SCAN": {"vacuum_step_hafnia_less_silica_eV": 0.973, "slab_gap_eV": 3.228, "highest_filled_state_shares": {"Si": 0.0, "O": 0.95, "Hf": 0.05, "Ba": 0.0, "Ca": 0.0}, "lowest_empty_state_shares": {"Si": 0.36, "O": 0.62, "Hf": 0.0, "Ba": 0.01, "Ca": 0.0}, "threshold_shift_V": -1.594, "largest_force_left_eV_per_angstrom": 0.082, "dopants": {"Ba": {"effective_coordination_number": 4.98, "oxygen_bond_angstrom": 2.664, "share_of_its_oxygens_on_Si": 0.62, "share_of_its_oxygens_on_Hf": 0.38}, "Ca": {"effective_coordination_number": 4.76, "oxygen_bond_angstrom": 2.305, "share_of_its_oxygens_on_Si": 0.44, "share_of_its_oxygens_on_Hf": 0.56}}, "Si_O_Si_bridges": 44, "oxygens_on_one_Si": 8, "O_O_bonds": 0}, "structure_from_the_learned_potentials": {"cell_angstrom": [10.5, 10.5, 30.0], "elements": "Si O O Si Si O O O O Si O O O Si O Si O Si O O O O Si O Si Si Si Si O O Si O O O Si Si Si Si O O O O Si O O O Si O O O O O O O O Si O O O O O O O O O Si O Si O Si O Si O O O Hf O O Hf O Hf Hf Hf O O Hf Hf O Hf O O O Hf O Hf O O O O O Hf Hf O O Hf O Hf O O O O O O Hf Hf O O Hf O O O O O Hf O Hf O O O Hf O Hf O O O Hf Hf O O Hf O O O O O O Ba O Ca O O Ba O O Ba Ca O Ba Ba Ba", "tags": "0111101011101010110111000111001100110100100001010011111111011110001000012122112121212112222112111121222122111121111221221211222222122112121121211111111111111111", "positions_angstrom": [[6.169, 8.598, 8.766], [9.783, 9.882, 15.306], [9.884, 3.095, 10.128], [8.671, 9.999, 11.234], [7.488, 3.391, 13.102], [3.147, 6.063, 7.006], [2.319, 4.822, 11.104], [7.966, 6.501, 6.263], [0.347, 7.057, 14.234], [6.104, 7.184, 11.308], [9.091, 0.99, 20.847], [3.481, 0.656, 8.426], [8.13, 3.095, 14.517], [1.668, 5.991, 7.696], [5.37, 8.162, 10.14], [1.436, 3.488, 6.397], [9.005, 10.17, 12.809], [10.261, 10.273, 13.841], [7.749, 8.847, 8.957], [0.294, 1.281, 13.678], [5.074, 1.074, 10.471], [1.546, 7.331, 11.676], [9.06, 3.06, 6.743], [9.16, 4.525, 7.387], [2.323, 1.757, 8.614], [9.862, 4.103, 11.408], [4.882, 4.846, 12.616], [1.406, 6.077, 10.657], [2.502, 4.258, 5.384], [5.231, 5.897, 5.606], [8.53, 7.638, 9.737], [8.398, 4.235, 12.036], [0.892, 1.212, 9.135], [1.892, 6.64, 9.176], [6.059, 0.857, 11.798], [3.658, 6.717, 14.695], [6.396, 6.218, 6.75], [1.336, 7.788, 13.261], [6.425, 4.864, 7.687], [9.197, 1.808, 7.776], [6.263, 7.868, 12.702], [5.918, 7.503, 7.606], [6.14, 3.351, 7.11], [2.119, 2.193, 7.061], [5.834, 2.175, 8.18], [2.989, 2.866, 9.581], [3.899, 4.96, 6.034], [5.123, 0.311, 12.965], [10.445, 3.09, 5.803], [4.702, 3.563, 6.361], [0.991, 9.39, 13.157], [2.159, 2.148, 11.94], [10.384, 5.532, 10.805], [0.297, 3.697, 12.699], [5.119, 5.89, 11.411], [2.95, 3.33, 11.121], [4.348, 3.492, 11.894], [9.19, 0.624, 10.213], [7.493, 2.953, 6.228], [2.084, 2.932, 14.585], [7.472, 6.715, 10.533], [9.347, 8.554, 10.814], [2.932, 7.85, 13.696], [9.209, 6.753, 8.594], [0.376, 6.528, 6.776], [5.028, 0.92, 8.845], [7.066, 10.191, 11.245], [9.854, 1.72, 9.259], [5.696, 10.062, 8.345], [9.309, 6.097, 7.146], [1.32, 4.409, 7.757], [1.273, 2.496, 13.301], [7.349, 10.151, 22.798], [5.665, 8.745, 20.947], [2.095, 2.415, 24.564], [5.599, 3.787, 23.088], [5.039, 7.293, 15.288], [0.211, 0.716, 18.868], [3.851, 6.37, 24.191], [3.765, 0.773, 18.834], [2.099, 3.785, 23.091], [5.686, 10.037, 19.043], [9.098, 9.037, 23.091], [5.585, 3.505, 20.839], [5.602, 5.225, 24.615], [7.373, 2.142, 20.476], [0.357, 7.378, 20.433], [7.348, 7.625, 22.607], [0.351, 6.372, 24.191], [0.346, 7.624, 22.607], [9.099, 7.666, 24.564], [5.59, 6.201, 20.668], [2.065, 10.051, 19.13], [5.601, 10.475, 24.614], [2.106, 4.822, 19.41], [2.056, 1.039, 20.66], [7.239, 5.953, 18.761], [9.145, 3.546, 20.909], [2.096, 7.665, 24.566], [2.171, 9.526, 17.186], [2.098, 9.036, 23.092], [7.351, 6.372, 24.19], [3.844, 7.624, 22.608], [7.541, 0.756, 18.801], [0.349, 1.122, 24.189], [0.349, 10.149, 22.801], [0.328, 2.149, 20.47], [9.166, 4.632, 17.055], [3.941, 8.777, 19.145], [0.524, 6.024, 18.799], [0.345, 2.373, 22.605], [7.494, 3.42, 18.954], [0.427, 3.492, 18.938], [9.124, 4.802, 19.075], [7.288, 7.323, 20.435], [9.099, 10.475, 24.614], [3.842, 2.373, 22.605], [5.575, 4.686, 19.07], [0.351, 4.901, 22.801], [2.1, 10.474, 24.615], [2.069, 3.548, 20.995], [5.596, 2.416, 24.56], [1.981, 8.793, 20.833], [3.917, 7.345, 20.533], [2.102, 5.224, 24.616], [3.849, 1.122, 24.189], [9.096, 2.416, 24.56], [3.849, 4.9, 22.801], [5.597, 7.666, 24.562], [9.099, 3.787, 23.089], [5.633, 1.007, 20.524], [7.35, 1.123, 24.187], [3.848, 10.149, 22.801], [7.408, 8.742, 18.982], [3.649, 3.435, 18.951], [5.598, 9.037, 23.09], [3.828, 2.083, 20.455], [7.344, 2.376, 22.604], [5.524, 4.087, 17.145], [9.081, 10.01, 19.46], [9.1, 5.225, 24.614], [9.127, 8.751, 21.008], [7.35, 4.902, 22.799], [9.098, 6.282, 20.533], [6.233, 4.424, 13.398], [3.807, 6.004, 18.862], [6.564, 9.377, 14.66], [2.609, 6.512, 15.904], [0.521, 8.346, 16.546], [3.866, 5.391, 13.751], [2.113, 6.253, 20.823], [7.019, 5.463, 15.904], [6.948, 2.125, 12.232], [5.487, 9.996, 17.044], [3.353, 9.629, 11.563], [3.901, 8.094, 17.109], [0.111, 8.681, 18.848], [4.008, 2.059, 16.62], [8.748, 2.083, 16.833], [0.64, 4.866, 15.496]]}, "structure_after_r2SCAN": {"cell_angstrom": [10.5, 10.5, 30.0], "elements": "Si O O Si Si O O O O Si O O O Si O Si O Si O O O O Si O Si Si Si Si O O Si O O O Si Si Si Si O O O O Si O O O Si O O O O O O O O Si O O O O O O O O O Si O Si O Si O Si O O O Hf O O Hf O Hf Hf Hf O O Hf Hf O Hf O O O Hf O Hf O O O O O Hf Hf O O Hf O Hf O O O O O O Hf Hf O O Hf O O O O O Hf O Hf O O O Hf O Hf O O O Hf Hf O O Hf O O O O O O Ba O Ca O O Ba O O Ba Ca O Ba Ba Ba", "tags": "0111101011101010110111000111001100110100100001010011111111011110001000012122112121212112222112111121222122111121111221221211222222122112121121211111111111111111", "positions_angstrom": [[6.169, 8.598, 8.766], [9.798, 9.798, 15.218], [9.841, 3.08, 10.136], [8.692, 9.997, 11.201], [7.468, 3.35, 12.986], [3.147, 6.063, 7.006], [2.324, 4.828, 11.093], [7.966, 6.501, 6.263], [0.501, 6.996, 14.197], [6.146, 7.192, 11.297], [9.349, 1.318, 20.491], [3.481, 0.656, 8.426], [8.016, 2.803, 14.353], [1.668, 5.991, 7.696], [5.386, 8.176, 10.145], [1.436, 3.488, 6.397], [9.124, 10.293, 12.725], [10.345, 10.276, 13.812], [7.749, 8.847, 8.957], [0.427, 1.28, 13.786], [5.059, 1.064, 10.455], [1.546, 7.355, 11.613], [9.06, 3.06, 6.743], [9.16, 4.525, 7.387], [2.323, 1.757, 8.614], [9.872, 4.101, 11.413], [4.886, 4.862, 12.614], [1.406, 6.079, 10.649], [2.502, 4.258, 5.384], [5.231, 5.897, 5.606], [8.517, 7.625, 9.734], [8.434, 4.305, 12.074], [0.892, 1.212, 9.135], [1.892, 6.64, 9.176], [6.104, 0.903, 11.736], [3.832, 6.87, 14.587], [6.396, 6.218, 6.75], [1.419, 7.779, 13.206], [6.425, 4.864, 7.687], [9.197, 1.808, 7.776], [6.507, 7.884, 12.642], [5.918, 7.503, 7.606], [6.14, 3.351, 7.11], [2.119, 2.193, 7.061], [5.834, 2.175, 8.18], [3.0, 2.887, 9.549], [3.899, 4.96, 6.034], [5.225, 0.431, 12.969], [10.445, 3.09, 5.803], [4.702, 3.563, 6.361], [1.048, 9.384, 13.117], [2.17, 2.122, 11.877], [10.393, 5.515, 10.78], [0.319, 3.648, 12.663], [5.111, 5.944, 11.444], [2.951, 3.34, 11.098], [4.337, 3.521, 11.878], [9.196, 0.559, 10.117], [7.493, 2.953, 6.228], [2.259, 2.985, 14.453], [7.44, 6.658, 10.434], [9.321, 8.52, 10.83], [3.051, 7.892, 13.513], [9.209, 6.753, 8.594], [0.376, 6.528, 6.776], [5.028, 0.92, 8.845], [7.094, 10.209, 11.24], [9.854, 1.72, 9.259], [5.696, 10.062, 8.345], [9.309, 6.097, 7.146], [1.32, 4.409, 7.757], [1.337, 2.503, 13.275], [7.609, 10.47, 22.422], [5.939, 9.073, 20.553], [2.356, 2.734, 24.187], [5.86, 4.106, 22.712], [5.231, 7.477, 15.048], [0.436, 1.082, 18.486], [4.111, 6.689, 23.815], [4.041, 1.109, 18.47], [2.359, 4.104, 22.714], [5.937, 10.363, 18.758], [9.358, 9.356, 22.715], [5.835, 3.83, 20.453], [5.862, 5.544, 24.238], [7.615, 2.469, 20.118], [0.625, 7.702, 20.095], [7.608, 7.944, 22.23], [0.611, 6.691, 23.815], [0.606, 7.943, 22.23], [9.359, 7.986, 24.188], [5.871, 6.537, 20.291], [2.314, 10.38, 18.784], [5.861, 10.794, 24.237], [2.383, 5.168, 19.054], [2.302, 1.369, 20.273], [7.523, 6.289, 18.371], [9.41, 3.872, 20.505], [2.356, 7.984, 24.19], [2.363, 9.81, 16.851], [2.358, 9.355, 22.716], [7.611, 6.691, 23.814], [4.104, 7.943, 22.231], [7.77, 1.086, 18.466], [0.609, 1.442, 23.812], [0.609, 10.469, 22.424], [0.586, 2.488, 20.092], [9.405, 4.89, 16.68], [4.173, 9.13, 18.815], [0.834, 6.411, 18.337], [0.605, 2.692, 22.228], [7.738, 3.748, 18.585], [0.707, 3.852, 18.534], [9.336, 5.111, 18.714], [7.57, 7.65, 20.066], [9.359, 10.794, 24.238], [4.103, 2.692, 22.229], [5.825, 5.033, 18.698], [0.611, 5.22, 22.425], [2.36, 10.793, 24.239], [2.328, 3.867, 20.608], [5.856, 2.736, 24.183], [2.249, 9.112, 20.478], [4.176, 7.668, 20.174], [2.362, 5.543, 24.24], [4.11, 1.442, 23.813], [9.356, 2.736, 24.184], [4.11, 5.219, 22.424], [5.857, 7.985, 24.186], [9.36, 4.106, 22.712], [5.877, 1.333, 20.196], [7.61, 1.442, 23.811], [4.108, 10.468, 22.425], [7.683, 9.072, 18.618], [3.905, 3.781, 18.563], [5.859, 9.356, 22.714], [4.077, 2.428, 20.081], [7.605, 2.695, 22.228], [5.773, 4.482, 16.776], [9.333, 10.342, 19.123], [9.36, 5.544, 24.238], [9.37, 9.056, 20.642], [7.61, 5.221, 22.422], [9.384, 6.594, 20.137], [6.241, 4.389, 13.345], [4.071, 6.348, 18.524], [6.902, 9.545, 14.572], [2.814, 6.829, 15.828], [0.799, 8.337, 16.473], [3.917, 5.435, 13.776], [2.361, 6.569, 20.469], [7.341, 5.78, 15.541], [6.972, 2.234, 11.912], [5.732, 10.281, 16.721], [3.369, 9.752, 11.64], [4.163, 8.521, 16.778], [0.392, 9.046, 18.57], [4.439, 2.322, 16.241], [9.111, 2.286, 16.574], [1.139, 4.943, 15.674]]}, "run_times": ["melt and quench of 2 cells with the learned potential PET-MAD, 64 runs (160 atoms): 2,040 to 4,809 s each on 4 vCPUs (AMD EPYC, Intel Xeon).", "r²SCAN relaxation, 128 runs (160 atoms): 93 to 1,182 s each on 16 vCPUs (AMD EPYC, Intel Xeon).", "HSE06 single point, 4 runs (160 atoms): 399 to 710 s each on 16 vCPUs (AMD EPYC, Intel Xeon)."]}